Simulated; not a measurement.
{"formula": "ScHfZn6", "space_group": "Amm2", "property": "orbital make-up of the electronic states", "method": {"name": "r²SCAN, with Löwdin's projections of the states", "program": "our DFT code", "known_error": "In our tests on 61 crystals, our DFT code and VASP agreed within 0.05 eV on a centre and 1 point on a share nine times in ten, but another choice of orbitals often changes a share by 10 to 60% of itself, and typically moves a centre by 0.1 eV, or by 0.3 for an early metal's d and 0.7 for a metal's p."}, "notes": ["Our DFT code projects the states on free atoms' orbitals, made orthogonal by Löwdin's method, and our own script averages over energy, so counts and shares are approximate.", "A shell's centre is the mean energy of the middle 80% of its filled states, over all its element's atoms, and its marks are the means around their 10% and 90% points. Its count includes its share of the bonds, so a formally empty shell has one too.", "In our tests against measurement (in arXiv:1505.05245 and arXiv:2007.11150), r²SCAN put the d states of Zn and Cd 1.6 to 3.2 eV too high.", "Energies are from the Fermi level, and states are counted down to −17 eV. A shell may have gaps between its marks, so its centre is a mean and needn't be a level. Weight in a distant band can pull a mark far out, and the centre too.", "Densities of states are of both spins, and are converged to about 5%, except beside narrow peaks and in dips. Those at the Fermi level are averaged over about 0.1 eV, so beside a steep edge they take in its tail.", "The rest of the states lies in shells that aren't named, such as most elements' outer s, or in no orbital, as between the atoms. Most metals' empty p shells aren't projected on, so their neighbours' counts and shares take in part of that weight.", "The d shell of Sc is wide enough to take in part of the neighbours' states, so its weight in the filled states and at the Fermi level can be too high.", "These states are calculated without spin–orbit coupling, which would split Hf 5d."], "values": {"filled_shells": {"Sc 3d": {"electrons_per_atom": 2.4, "centre_eV": -1.74, "lower_mark_eV": -5.6, "upper_mark_eV": -0.3}, "Hf 5d": {"electrons_per_atom": 4.0, "centre_eV": -2.04, "lower_mark_eV": -6.0, "upper_mark_eV": -0.4}, "Zn 3d": {"electrons_per_atom": 9.9, "centre_eV": -7.53, "lower_mark_eV": -8.1, "upper_mark_eV": -7.1}}, "states_at_the_fermi_level_per_eV_per_atom": 0.37, "mean_states_per_eV_per_atom_in_ranges_from_the_fermi_level": {"−1.5 to 0 eV": 0.47, "−0.3 to 0 eV": 0.4, "0 to 0.3 eV": 0.36, "0 to 1.5 eV": 0.39}, "shares_at_the_fermi_level_percent": {"Hf 5d": 34, "Sc 3d": 29, "Zn 3d": 2, "the rest": 35}, "states_at_the_fermi_level_per_eV_per_atom_of_its_element": {"Sc 3d": 0.87, "Hf 5d": 1.0, "Zn 3d": 0.012}}, "structure": {"cell": {"a": 4.277, "b": 6.168, "c": 9.644}, "sites": [["Sc", "2a", 0, 0, 0], ["Hf", "2b", 0.5, 0, 0.2806], ["Zn", "2a", 0, 0, 0.4672], ["Zn", "2b", 0.5, 0, 0.8094], ["Zn", "4d", 0, 0.212, 0.731], ["Zn", "4e", 0.5, 0.2136, 0.5494]], "relaxed_in": "r²SCAN", "starting_structure": "a calculated one from the Open Quantum Materials Database"}, "ground_state": {"method": "r²SCAN", "program": "our DFT code", "energy_above_hull_meV_per_atom": 15, "magnetic_order": "none"}, "notes_on_the_results": {"notes": ["Within 1.5 eV of the Fermi level the density of states, per eV and atom and averaged over about 0.1 eV, is highest (0.59) at −1.25 eV. Within 1.5 eV of the Fermi level it is lowest (0.34) at +0.40 eV."]}, "run_times": {"this_property": ["Our DFT code, r²SCAN single point with density of states (8 atoms, 392 k-points, 2,535-point k-mesh for the density of states): 37 s on 16 vCPUs (AMD EPYC)."]}}